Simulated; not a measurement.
{"fragment": "Ir(MeCp)(cod)", "formula": "IrC14H19", "covered_by": "N*, 6 in the cell, or 3.7 a nm²", "abbreviations": {"MeCp": "methylcyclopentadienyl, C6H7", "cod": "1,5-cyclooctadiene, C8H12"}, "face": "Ir(111)", "about": "Part of a network of reactions for the thermal atomic layer deposition of Ir on itself. The slab was cut from the crystal at rev-vdW-DF2's lattice (a = 3.859 Å), and is 11.1 Å thick, with its lowest 67% of atoms held. In rev-vdW-DF2's tests of this slab with Cl, CO and an adatom, a finer k-mesh than the energies' moved an energy of adsorption by up to 0.02 eV (1.0%), a wider cell (where the site was the same) by 0.05 eV (2.3%), and more held layers by 0.06 eV (2.9%), where the percentages are of those energies' mean size.", "method": "Plane-wave PAW DFT in our DFT code. rev-vdW-DF2 made the structures and vibrations, from starts that learned potentials proposed, and r²SCAN+rVV10, optB88-vdW and RPBE are single points on those structures. optB88-vdW is close kin to rev-vdW-DF2, so their agreement shows little. RPBE has no dispersion, so it binds large fragments too weakly, to the slab and to each other. A star marks what is adsorbed. Energies are electronic, with no zero-point energy unless they say so. PET-MAD ran with D3 dispersion. The slab is Ir150, with its lowest 100 atoms held, in a cell of 1.61 nm² by 32.5 Å, with a dipole correction. Its k-mesh is 2×2 shifted for structures and 3×3 shifted for energies, which are extrapolated from a Gaussian smearing of 0.2 eV. Each energy had a search for lower electronic states. rev-vdW-DF2's also tested for a magnet, and the other methods have spin only where it found one. In a bond or a structure the slab's atoms are marked (s) and the layer's (l), and z is from the slab's highest atom under the layer alone. Atoms count as bonded within 1.22 times the sum of their covalent radii plus 0.1 Å, and hollows of different stacking aren't told apart. Wavenumbers are with the slab held still, so by the reduced mass the stretch of a bond to one of its atoms is too low, by up to about half where that atom is much the lighter. The layer is held still too, so the stretch of a heavy atom's bond to one of its light atoms can be several times too low. The layer's copies are spectators, and whatever the equation names is added to them. Every structure has that same count, which stay whole on the slab but are arranged anew, and its energy is taken against the layer alone, as its own search arranged it, which needn't be the lowest way. What is added can squeeze the spectators into the rest of a small cell, which can cost more than on a wide face at this coverage. Only a metal atom that is added, bare or in a complex, may bond to spectators, and not if one of its ligands is their like. Any other bond to one counts as another species, and so as another step. Whether such a layer would form, or last at a process's temperature, isn't tested here.", "the_layer_alone_in_rev-vdW-DF2": {"copies_by_their_bonds": {"N to 3 Ir": 6}}, "known_errors": ["Against 9 binding energies of H, O and small molecules on Ru, Rh and Ir, derived from measurements, the mean absolute error was 0.33 eV (29% of the mean size) in rev-vdW-DF2, 0.49 (43%) in r²SCAN+rVV10, 0.33 (29%) in optB88-vdW and 0.29 (25%) in RPBE. In rev-vdW-DF2, all of them were too strong. RPBE's error is mostly that of NH₃ and two alkanes, which it binds too weakly or not at all. In rev-vdW-DF2, 7 differences between them of over 0.2 eV (0.61 on average) were 25% off, and 100% had the right sign. So rev-vdW-DF2 missed our pass mark (0.2 eV and 25%, with differences under 50% off and 85% right in sign). Trends between faces are barely tested. No measured case had a halogen, a precursor or a large ligand, or was on Mo or a compound.", "In all 26 whole reactions that were checked against tabulated enthalpies (of metal halides, carbonyls and RuO₄), all four methods put the way from the gaseous precursor to the film too far uphill, by a mean 1.6 to 1.9 eV a molecule (47% to 57% of the mean size). Their spread doesn't show this error, and how it's shared among the steps is unknown.", "That check is of clean faces. Among spectators only two values were checked, water's binding among O on Ru and CO's barrier to burning among O on Rh (with 0.44 of a layer, against the measured 0.5), and the mean absolute error was 0.18 eV (20% of the mean size) in rev-vdW-DF2, 0.33 (37%) in r²SCAN+rVV10, 0.18 (21%) in optB88-vdW and 0.27 (30%) in RPBE. These are too few for a pass.", "A lower arrangement may exist. A fragment that is no step's reactant has seldom had such a start.", "Of 161 random states and tops on covered faces, a search twice as long from another seed found one lower by over 0.1 eV for 29 (18%), by 1.12 eV at most, and only a higher one for 25. It found one for 1 of the 2 that had none.", "In 14 random cases with no spin in the narrower cells, VASP's r²SCAN+rVV10 gave the saddles' heights over their two ends within 0.008 eV of this program's on average (1.0% of their mean size), and 0.04 eV at worst."], "search": "The learned potential PET-MAD relaxed 56 starts, and then 32 changes to the lowest. The starts brought the free molecule down onto the layer or into a hole in it, or took its poses from the clean face, so a lower form may lie behind a barrier. Another learned potential relaxed the lowest again. DFT relaxed 5 of the proposed structures.", "reaction": "Ir(MeCp)(cod)(g) → Ir(MeCp)(cod)*", "its_energy_eV": {"covered": {"rev-vdW-DF2": -1.35, "r²SCAN+rVV10": -1.63, "optB88-vdW": -1.49, "RPBE": 0.11, "range": "1.74 eV, 152% of their mean size (0.28 eV without RPBE)", "signs": "differ, but only by RPBE's"}, "clean": {"rev-vdW-DF2": -1.29, "r²SCAN+rVV10": -1.65, "optB88-vdW": -1.37, "RPBE": 0.44}}, "rise_from_the_clean_face_eV": {"rev-vdW-DF2": -0.05, "r²SCAN+rVV10": 0.01, "optB88-vdW": -0.13, "RPBE": -0.33, "range": "0.34 eV, 262% of their mean size (0.14 eV without RPBE)", "signs": "too near zero to tell"}, "in_rev-vdW-DF2": {"bonded": "C to 1 Ir", "bonded_on_the_clean_face": "C to 1 Ir", "bonds_to_the_slab_Å": {"C9–Ir(s)": [2.26]}, "own_bonds_Å": {"Ir1–C6": 2.32, "C2–C6": 1.49, "Ir1–C7": 2.22, "C6–C7": 1.42, "Ir1–C9": 2.37, "C7–C9": 1.48, "Ir1–C11": 2.2, "C9–C11": 1.48, "Ir1–C13": 2.28, "C6–C13": 1.44, "C11–C13": 1.42, "Ir1–C15": 2.14, "Ir1–C17": 2.13, "C15–C17": 1.43, "C17–C19": 1.53, "C19–C22": 1.54, "Ir1–C25": 2.12, "C22–C25": 1.52, "Ir1–C27": 2.14, "C25–C27": 1.43, "C27–C29": 1.52, "C15–C32": 1.51, "C29–C32": 1.54}, "bader_charge_e": 0.44, "bader_charges_e": {"Ir1": 0.54, "C2": 0.04, "C6": -0.04, "C7": -0.12, "C9": -0.14, "C11": -0.12, "C13": -0.06, "C15": -0.07, "C17": -0.1, "C19": 0.05, "C22": 0.06, "C25": -0.09, "C27": -0.08, "C29": 0.05, "C32": 0.06}, "work_function_eV": {"the_layer_alone": 5.92, "with_it": 4.29}, "wavenumbers_cm-1": "23 24 36 46 51 67 85 97 144 155 163 174 190 255 257 308 314 329 345 368 391 402 480 487 510 561 565 592 612 679 689 764 773 797 814 823 827 850 861 869 877 883 888 923 957 961 964 966 987 988 991 992 1003 1041 1060 1073 1143 1157 1167 1189 1196 1205 1213 1220 1262 1281 1285 1313 1314 1333 1346 1347 1354 1358 1407 1422 1424 1428 1433 1436 1443 1468 1468 2899 2904 2906 2946 2951 2959 2961 2964 2986 2989 2992 3005 3007 3021 3024 3033 3101 3123 3136", "to_the_nearest_spectators_Å": ["H10–N(l) 2.66", "H8–N(l) 2.71", "C13–N(l) 3.13"], "structure_Å": "Ir1 0.00 0.00 4.67; C2 -3.01 -1.47 3.80; H3 -2.99 -2.22 4.61; H4 -3.64 -0.62 4.11; H5 -3.51 -1.93 2.93; C6 -1.65 -1.03 3.41; C7 -1.29 0.24 2.88; H8 -1.97 1.08 2.77; C9 0.07 0.18 2.30; H10 0.70 1.08 2.36; C11 0.61 -1.09 2.85; H12 1.63 -1.45 2.71; C13 -0.46 -1.84 3.40; H14 -0.41 -2.87 3.75; C15 1.19 -0.92 6.19; H16 1.59 -1.87 5.81; C17 1.82 0.28 5.74; H18 2.66 0.15 5.04; C19 1.87 1.56 6.57; H20 1.85 1.31 7.64; H21 2.83 2.07 6.39; C22 0.71 2.51 6.20; H23 1.04 3.18 5.39; H24 0.45 3.17 7.06; C25 -0.52 1.77 5.72; H26 -1.20 2.38 5.11; C27 -1.10 0.65 6.39; H28 -2.16 0.46 6.21; C29 -0.57 0.11 7.71; H30 -1.41 -0.25 8.32; H31 -0.10 0.92 8.28; C32 0.43 -1.05 7.49; H33 1.13 -1.13 8.34; H34 -0.12 -2.00 7.47; Ir(s) 0.00 0.14 0.04; N(l) 0.01 3.32 1.11; N(l) -4.11 0.95 1.11; N(l) -1.38 -3.74 1.09"}, "run_times": ["a search for a fragment's layers with the learned potential PET-MAD (181 atoms): 3,808 s on 16 vCPUs (Intel Xeon).", "anneals by molecular dynamics, and relaxations with a learned potential, and not DFT (156 atoms): 113 s on one shared H100.", "relaxations with a learned potential, and not DFT, 2 runs (156 to 190 atoms): 1 to 4 s each on one shared H100.", "rev-vdW-DF2 relaxation of a slab in our DFT code, 9 runs (156 to 190 atoms): 243 to 4,771 s each on 16 vCPUs (AMD EPYC, Intel Xeon).", "a run of our DFT code that needed more memory, 3 runs (156 to 190 atoms): 254 to 493 s each on 16 vCPUs (AMD EPYC, Intel Xeon).", "rev-vdW-DF2 single point on a slab in our DFT code, with a search for lower electronic states, 3 runs (156 to 190 atoms): 760 to 1,382 s each on 32 vCPUs (AMD EPYC, Intel Xeon).", "a search for a fragment's poses with the learned potential PET-MAD (184 atoms): 1,918 s on 16 vCPUs (AMD EPYC).", "a search for a fragment's poses among spectators with the learned potential PET-MAD (190 atoms): 743 s on 16 vCPUs (AMD EPYC).", "r²SCAN+rVV10 single point on a slab in our DFT code, with a search for lower electronic states, 2 runs (156 to 190 atoms): 753 to 951 s each on 16 vCPUs (AMD EPYC).", "optB88-vdW single point on a slab in our DFT code, with a search for lower electronic states, 2 runs (156 to 190 atoms): 227 to 442 s each on 16 vCPUs (AMD EPYC).", "RPBE single point on a slab in our DFT code, with a search for lower electronic states, 2 runs (156 to 190 atoms): 261 to 322 s each on 16 vCPUs (Intel Xeon).", "rev-vdW-DF2 single point on a slab in our DFT code, with a search for lower electronic states (156 atoms): 124 s on 16 vCPUs (Intel Xeon).", "rev-vdW-DF2 force constants of an adsorbate by finite differences in our DFT code, 6 runs (190 atoms): 1,783 to 8,721 s each on 16 vCPUs (AMD EPYC, Intel Xeon)."]}